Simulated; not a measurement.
{"material": "Hf0.5Zr0.5O2 with In on 6.25% of the cation sites and Ta on 6.25% of the cation sites, stress-free", "series": ["Hf0.5Zr0.5O2 with 2 X on cation sites and 2 Ta on cation sites, in a cell of 32 formula units, stress-free: the element X changes", "Hf0.5Zr0.5O2 with n In on cation sites and n Ta on cation sites, in a cell of 32 formula units, stress-free: the number n changes", "Fluorite oxides with 2 In on cation sites and 2 Ta on cation sites, in a cell of 32 formula units, stress-free: the host changes"], "method": "Plane-wave PAW DFT in our DFT code, with static nuclei, in a neutral periodic cell of 32 formula units, Hf14Zr14In2Ta2O64. Structures were searched with the learned potential PET-MAD, which also proposed the steps, and relaxed on r²SCAN+rVV10's forces at the k-point (¼, ¼, ¼). Values in r²SCAN, PBEsol and LDA are each relaxed again in that functional, on its own lattice, and HSE06's are single points on the r²SCAN+rVV10 structures. Energies, gaps and charges are taken on four k-points that include Γ, after a search for lower electronic states, which also tries spin in the main method, and in the others if the gap is narrow. A gap is between the last filled and the first empty level there, a defect's included. The smooth cutoff is centred at 570 eV, or 510 eV in HSE06. The cell's edges are free and its angles held. The polar phase's long axis is a, its polar and spacer layers alternate along b, and its polar axis is c. Space groups are those of the pure oxides. The starting state was tested for a plateau by relaxing its atoms further, towards 0.001 eV/Å, and then its cell if they moved, and any fall of over 0.5 meV per formula unit was kept. The reversed states and any minimum on a route weren't tested so. The cations are in one fixed quasi-random arrangement. Coordinations are Hoppe's effective ones, with their weighted bond lengths. The dopants' and vacancies' sites aren't searched again in the reversed state, so it can differ in energy. Uniform reversal is a climbing elastic band on which the rows of anions along c are held in step, as is the ions' net shift along a and b. The atoms are otherwise free. A barrier is its top over the starting state. That top wasn't tested for a second unstable direction, so a lower way may lie beside it. The polarisation is half the charge that a reversal moves along c, by Berry phases. Those phases, and the images' and the reversed state's energies, are at (¼, ¼, ¼). The steepest slope is the field along c at which the band's own path would run downhill throughout. Nothing is relaxed in a field, so it only estimates the intrinsic coercive field. Real films switch by nuclei and moving walls, at lower fields. The free path holds no atoms, and its barrier depends on the cell's size. It was searched with PET-MAD, on which its way between the saddles rests. The other methods have only the saddle that is highest in the main one.", "known_errors": ["The checks against measurements give mean differences, for r²SCAN+rVV10 unless another method is named. Our marks were set beforehand. A value's is in brackets, and changes between compositions or stresses have to be within 50% of their size, with 80% going the right way.", "The polarisation by the tetragonal route, against spontaneous ones inferred from Y-doped HfO2 films: 12% off on 3 values (mark 20%). This met our marks.", "That polarisation, against √3 times the remanent one of (111) HfO2 films with Ce, Y or Zr: 2.1 times as large on 5 values (mark 20%); the changes are 46% off; 2 of 2 go the right way. This missed our marks. A remanent value counts only the part of a film that is polar and switches.", "The steepest slope of a uniform reversal's energy against its polarisation, on the route where it's least, against the coercive fields along c of (111) HfO2 films with Ce, Y or Zr: 7.7 times as large on 5 values (mark 50%). This missed our marks. Films switch by nuclei and moving walls.", "Barriers have no measured values. Other dopants weren't checked, nor the effects of vacancies or strain.", "VASP's r²SCAN+rVV10 differs by 4% on 22 barriers (of 74 meV per formula unit on average).", "In undoped crystals, on 24 barriers (of 106 meV per formula unit on average), the differences from the RPA are 5% for r²SCAN+rVV10, 7% for r²SCAN, 5% for PBEsol, 9% for LDA and 12% for HSE06.", "The free path is searched twice, the second time harder, and the lower sound one is kept. ", "Our DFT code warns that the Berry phases' mesh is coarse, but 2×2×4 k-points changed 15 polarisations by 0.3% at most.", "Another quasi-random arrangement of the dopants changed 48 uniform barriers by 11% on average, and 37 meV per formula unit at most."], "starting_state": {"r²SCAN+rVV10": {"a_b_c_A": [5.25, 5.033, 5.062], "volume_per_cation_site_A3": 33.44, "by_element": {"In": {"coordination": 6.5, "bond_A": 2.192, "bader_charge_e": 2.03}, "Hf": {"coordination": 6.7, "bond_A": 2.131, "bader_charge_e": 2.73}, "Zr": {"coordination": 6.7, "bond_A": 2.145, "bader_charge_e": 2.69}, "Ta": {"coordination": 6.6, "bond_A": 2.045, "bader_charge_e": 3.04}, "O": {"coordination": 3.4, "bond_A": 2.132, "bader_charge_e": -1.34}}, "mean_anion_shifts_from_fluorite_A": {"tetragonal_along_a": 0.357, "polar_along_c": 0.285, "antipolar_along_c": 0.286}}, "gap_eV": {"r²SCAN+rVV10": 4.21, "HSE06": 5.35}}, "uniform_reversal": {"by the tetragonal structure": {"motion": "The threefold oxygens go back through their fluorite sites, and the same layers end polar.", "barrier_meV_per_formula_unit": {"r²SCAN+rVV10": 59.9, "r²SCAN": 57.8, "PBEsol": 56.4, "LDA": 56.3, "HSE06": 56.3}, "polarisation_uC_per_cm2": {"r²SCAN+rVV10": 53.5, "r²SCAN": 51.4, "PBEsol": 54.0, "LDA": 56.3}, "steepest_slope_as_a_field_there_and_back_MV_per_cm": {"r²SCAN+rVV10": [13.5, 14.7], "r²SCAN": [12.4, 13.8], "PBEsol": [13.8, 14.6], "LDA": [14.0, 14.9]}, "reversed_state's_energy_meV_per_formula_unit": {"r²SCAN+rVV10": -1.9, "r²SCAN": -1.8, "PBEsol": -1.8, "LDA": -1.9}, "r²SCAN+rVV10": {"tetragonal_minimum": "yes", "anions'_mean_travel_against_the_cations_A": 0.57, "effective_charge_of_an_anion_over_that_travel_e": -1.96, "images": {"charge_switched_uC_per_cm2": [0.0, 7.5, 14.9, 23.2, 34.5, 42.7, 54.5, 65.7, 73.5, 84.3, 92.4, 99.8, 107.1], "energy_meV_per_formula_unit": [0.0, 8.4, 27.7, 48.8, 59.4, 56.8, 52.9, 57.1, 60.0, 50.1, 28.1, 7.2, -1.9], "largest_force_left_eV_per_A": 0.04}}, "top": {"r²SCAN+rVV10": {"a_b_c_A": [5.228, 5.068, 5.07], "volume_per_cation_site_A3": 33.58, "by_element": {"In": {"coordination": 5.8, "bond_A": 2.169, "bader_charge_e": 2.03}, "Hf": {"coordination": 6.3, "bond_A": 2.123, "bader_charge_e": 2.73}, "Zr": {"coordination": 6.3, "bond_A": 2.138, "bader_charge_e": 2.7}, "Ta": {"coordination": 5.4, "bond_A": 1.99, "bader_charge_e": 3.03}, "O": {"coordination": 3.1, "bond_A": 2.121, "bader_charge_e": -1.35}}, "mean_anion_shifts_from_fluorite_A": {"tetragonal_along_a": 0.309, "polar_along_c": -0.099, "antipolar_along_c": -0.07}}, "gap_eV": {"r²SCAN+rVV10": 4.32, "HSE06": 5.45}}}, "with the layers changing roles": {"motion": "The spacer layers turn polar as the polar ones turn into spacers. Halfway is the Pbcn structure, or the tetragonal one where the antipolar shift vanishes.", "barrier_meV_per_formula_unit": {"r²SCAN+rVV10": 81.5, "r²SCAN": 55.3, "PBEsol": 81.0, "LDA": 124.5, "HSE06": 41.9}, "HSE06_along_the_band": {"about": "The r²SCAN+rVV10 top is image 8, where the start is 0. HSE06 was run on each inner image whose r²SCAN+rVV10 energy over the start is positive and exceeds 80% of HSE06's at that top, and its highest counts as its top. Its own path wasn't relaxed.", "energy_by_image_meV_per_formula_unit": {"2": 26.2, "3": 38.2, "4": 32.5, "5": 12.2, "6": -2.2, "7": 14.5, "8": 37.0, "9": 41.9, "10": 29.0}}, "another_way": "In r²SCAN+rVV10 this band keeps an antipolar shift halfway, as the Pbcn structure does. A second band to the same state, begun by the tetragonal structure, has a barrier of 62.6 meV per formula unit. So this route's other values aren't for the lowest way to that state.", "polarisation_uC_per_cm2": {"r²SCAN+rVV10": 53.7, "r²SCAN": 51.5, "PBEsol": 54.1, "LDA": 56.5}, "steepest_slope_as_a_field_there_and_back_MV_per_cm": {"r²SCAN+rVV10": [14.1, 14.6], "r²SCAN": [13.9, 11.4], "PBEsol": [13.9, 14.3], "LDA": [18.8, 18.5]}, "reversed_state's_energy_meV_per_formula_unit": {"r²SCAN+rVV10": 0.5, "r²SCAN": 0.7, "PBEsol": 0.5, "LDA": 0.5}, "antipolar_shift_near_halfway_A": {"r²SCAN+rVV10": 0.38, "r²SCAN": 0.39, "PBEsol": 0.39, "LDA": 0.35}, "r²SCAN+rVV10": {"anions'_mean_travel_against_the_cations_A": 0.571, "effective_charge_of_an_anion_over_that_travel_e": -1.96, "images": {"charge_switched_uC_per_cm2": [0.0, 10.4, 21.7, 32.0, 40.8, 48.5, 53.5, 58.2, 66.5, 74.9, 85.2, 96.8, 107.3], "energy_meV_per_formula_unit": [0.0, 13.9, 45.7, 70.7, 78.5, 72.6, 67.6, 74.1, 81.5, 74.1, 48.3, 14.6, 0.5], "largest_force_left_eV_per_A": 0.04}}, "top": {"r²SCAN+rVV10": {"a_b_c_A": [5.527, 5.011, 5.131], "volume_per_cation_site_A3": 35.53, "by_element": {"In": {"coordination": 5.9, "bond_A": 2.157, "bader_charge_e": 2.03}, "Hf": {"coordination": 5.7, "bond_A": 2.082, "bader_charge_e": 2.73}, "Zr": {"coordination": 5.7, "bond_A": 2.099, "bader_charge_e": 2.7}, "Ta": {"coordination": 5.7, "bond_A": 1.987, "bader_charge_e": 3.05}, "O": {"coordination": 2.8, "bond_A": 2.085, "bader_charge_e": -1.35}}, "mean_anion_shifts_from_fluorite_A": {"tetragonal_along_a": 0.483, "polar_along_c": -0.078, "antipolar_along_c": 0.305}}, "gap_eV": {"r²SCAN+rVV10": 4.63, "HSE06": 5.77}}}, "across the cation planes": {"motion": "The threefold oxygens go on through a plane of cations, by the Pbcm structure. That moves charge the opposite way to the other two routes.", "barrier_meV_per_formula_unit": {"r²SCAN+rVV10": 144.2, "r²SCAN": 156.9, "PBEsol": 146.8, "LDA": 143.6, "HSE06": 175.2}, "polarisation_uC_per_cm2": {"r²SCAN+rVV10": 67.7, "r²SCAN": 69.2, "PBEsol": 67.4, "LDA": 67.1}, "steepest_slope_as_a_field_there_and_back_MV_per_cm": {"r²SCAN+rVV10": [15.6, 15.5], "r²SCAN": [16.6, 16.3], "PBEsol": [16.3, 16.1], "LDA": [16.4, 16.3]}, "reversed_state's_energy_meV_per_formula_unit": {"r²SCAN+rVV10": 0.7, "r²SCAN": 0.9, "PBEsol": 0.8, "LDA": 0.6}, "r²SCAN+rVV10": {"anions'_mean_travel_against_the_cations_A": 0.695, "effective_charge_of_an_anion_over_that_travel_e": -2.03, "images": {"charge_switched_uC_per_cm2": [0.0, 8.2, 18.8, 32.6, 49.1, 67.2, 85.9, 102.6, 116.4, 127.0, 135.3], "energy_meV_per_formula_unit": [0.0, 8.9, 37.6, 82.7, 126.3, 144.1, 125.7, 82.7, 38.4, 9.7, 0.7], "largest_force_left_eV_per_A": 0.03}}, "top": {"r²SCAN+rVV10": {"a_b_c_A": [5.271, 4.985, 4.971], "volume_per_cation_site_A3": 32.65, "by_element": {"In": {"coordination": 5.9, "bond_A": 2.162, "bader_charge_e": 2.02}, "Hf": {"coordination": 6.3, "bond_A": 2.123, "bader_charge_e": 2.72}, "Zr": {"coordination": 6.1, "bond_A": 2.127, "bader_charge_e": 2.68}, "Ta": {"coordination": 5.8, "bond_A": 1.997, "bader_charge_e": 3.01}, "O": {"coordination": 3.0, "bond_A": 2.104, "bader_charge_e": -1.34}}, "mean_anion_shifts_from_fluorite_A": {"tetragonal_along_a": 0.368, "polar_along_c": 0.618, "antipolar_along_c": 0.618}}, "gap_eV": {"r²SCAN+rVV10": 4.25, "HSE06": 5.28}}}}, "easiest_uniform_route": {"r²SCAN+rVV10": "by the tetragonal structure", "r²SCAN": "with the layers changing roles", "LDA": "by the tetragonal structure", "HSE06": "with the layers changing roles", "note": "r²SCAN+rVV10 counts the second band with the layers changing roles. The other methods have only the first bands."}, "lowest_free_path_found": {"search": "PET-MAD relaxed 14 paths, towards 3 reversed states. The one that was kept, by its r²SCAN+rVV10 top, began as the route across the cation planes, taken by single rows of oxygen. It has 3 high summits in PET-MAD, of which r²SCAN+rVV10 refined 1. No path began from the second, lower band with the layers changing roles, which might have led to a lower one.", "barrier_meV_per_formula_unit": {"r²SCAN+rVV10": 50.7, "PBEsol": 49.6, "LDA": 48.2}, "PET-MAD": {"deepest_well_on_the_way_under_both_polar_states_meV_per_formula_unit": 12}, "r²SCAN+rVV10": {"barrier_eV_per_cell": 1.62, "barrier_over_the_lowest_uniform_one": 0.85, "rows_of_oxygen_at_the_top": {"under a fifth of the way": 6, "on their way": 2, "over four fifths of the way": 0}}, "top": {"r²SCAN+rVV10": {"a_b_c_A": [5.241, 5.006, 5.054], "volume_per_cation_site_A3": 33.14, "by_element": {"In": {"coordination": 6.2, "bond_A": 2.178, "bader_charge_e": 2.02}, "Hf": {"coordination": 6.7, "bond_A": 2.131, "bader_charge_e": 2.73}, "Zr": {"coordination": 6.7, "bond_A": 2.144, "bader_charge_e": 2.69}, "Ta": {"coordination": 6.7, "bond_A": 2.046, "bader_charge_e": 3.04}, "O": {"coordination": 3.3, "bond_A": 2.128, "bader_charge_e": -1.34}}, "mean_anion_shifts_from_fluorite_A": {"tetragonal_along_a": 0.358, "polar_along_c": 0.414, "antipolar_along_c": 0.42}}, "gap_eV": {"r²SCAN+rVV10": 4.19, "HSE06": 5.3}}}, "changes": {"from": "Hf0.5Zr0.5O2, stress-free", "the barrier to uniform reversal by the tetragonal structure, in meV per formula unit": {"r²SCAN+rVV10": -2.3, "r²SCAN": -3.3, "PBEsol": -2.8, "LDA": -0.6, "HSE06": -3.1, "methods_agree_on_the_sign": "too close to tell"}, "the barrier to uniform reversal with the layers changing roles, in meV per formula unit": {"r²SCAN+rVV10": -16.8, "r²SCAN": -14.8, "PBEsol": -16.3, "LDA": -20.2, "HSE06": -12.4, "methods_agree_on_the_sign": "yes"}, "the barrier to uniform reversal across the cation planes, in meV per formula unit": {"r²SCAN+rVV10": -4.0, "r²SCAN": -4.9, "PBEsol": -5.6, "LDA": -4.7, "HSE06": -6.3, "methods_agree_on_the_sign": "yes"}, "the barrier on the lowest free path found, in meV per formula unit": {"r²SCAN+rVV10": -6.1, "PBEsol": -6.7, "LDA": -7.7, "methods_agree_on_the_sign": "yes among these, but there is no value in r²SCAN"}, "the polarisation that reverses by the tetragonal structure, in μC/cm²": {"r²SCAN+rVV10": -0.3, "r²SCAN": -0.6, "PBEsol": -0.5, "LDA": -0.4, "methods_agree_on_the_sign": "too close to tell"}, "the polarisation that reverses across the cation planes, in μC/cm²": {"r²SCAN+rVV10": 0.4, "r²SCAN": 0.7, "PBEsol": 0.4, "LDA": 0.4, "methods_agree_on_the_sign": "yes"}}, "r²SCAN+rVV10_structure_at_the_top_by_the_tetragonal_structure": {"cell_A": [[10.456, 0.0, 0.0], [0.0, 10.136, 0.0], [0.0, 0.0, 10.14]], "fractional_positions": {"In": "0.9965 0.0019 0.0263; 0.4961 0.4967 0.5223", "Hf": "0.9905 0.0036 0.5249; 0.0046 0.2461 0.7791; 0.9966 0.5037 0.5270; 0.0057 0.7529 0.2710; 0.2419 0.2421 0.5290; 0.2393 0.7506 0.5200; 0.5100 0.2450 0.2798; 0.5061 0.2504 0.7720; 0.4980 0.4992 0.0225; 0.5083 0.7430 0.2769; 0.7557 0.0066 0.7807; 0.7407 0.2480 0.0283; 0.7466 0.2452 0.5293; 0.7449 0.7504 0.0271", "Zr": "0.9997 0.2444 0.2707; 0.9962 0.4995 0.0263; 0.0054 0.7496 0.7791; 0.2570 0.0036 0.2713; 0.2554 0.0035 0.7756; 0.2481 0.2464 0.0249; 0.2508 0.4954 0.7714; 0.2502 0.7468 0.0226; 0.5007 0.0018 0.0240; 0.4924 0.9985 0.5246; 0.7531 0.9963 0.2767; 0.7584 0.5005 0.2784; 0.7580 0.5003 0.7729; 0.7481 0.7473 0.5272", "Ta": "0.2540 0.4989 0.2772; 0.5016 0.7396 0.7711", "O": "0.1500 0.1238 0.1516; 0.1004 0.1245 0.4012; 0.1442 0.1133 0.6464; 0.1072 0.1187 0.8965; 0.0928 0.3654 0.1387; 0.1682 0.3720 0.3846; 0.0939 0.3611 0.6343; 0.1557 0.3632 0.8851; 0.1602 0.6136 0.1510; 0.1004 0.6169 0.3929; 0.1513 0.6137 0.6416; 0.1025 0.6171 0.9000; 0.0987 0.8559 0.1276; 0.1562 0.8672 0.3776; 0.0824 0.8547 0.6222; 0.1666 0.8555 0.8706; 0.4003 0.1425 0.1455; 0.3529 0.1342 0.3975; 0.3960 0.1359 0.6474; 0.3560 0.1243 0.8996; 0.3317 0.4063 0.1263; 0.4094 0.3958 0.3628; 0.3438 0.3838 0.6309; 0.4058 0.3800 0.8857; 0.4083 0.6461 0.1307; 0.3409 0.6352 0.3775; 0.4023 0.6482 0.6366; 0.3531 0.6305 0.8806; 0.3422 0.8989 0.1202; 0.4074 0.8828 0.3784; 0.3303 0.8952 0.6212; 0.4171 0.8766 0.8734; 0.6459 0.1176 0.1501; 0.6018 0.1167 0.4018; 0.6461 0.1194 0.6511; 0.6027 0.1306 0.9002; 0.5869 0.3630 0.1355; 0.6645 0.3559 0.3822; 0.6023 0.3689 0.6424; 0.6550 0.3809 0.8966; 0.6527 0.6159 0.1455; 0.6053 0.6173 0.3980; 0.6502 0.6329 0.6619; 0.5938 0.6345 0.8991; 0.5951 0.8679 0.1459; 0.6522 0.8667 0.3973; 0.5798 0.8671 0.6512; 0.6582 0.8804 0.9008; 0.8901 0.1268 0.1516; 0.8499 0.1251 0.4027; 0.8976 0.1330 0.6493; 0.8492 0.1433 0.8941; 0.8424 0.3792 0.1367; 0.9147 0.3830 0.3862; 0.8457 0.3858 0.6325; 0.9097 0.3892 0.8814; 0.9047 0.6224 0.1554; 0.8530 0.6266 0.4055; 0.9007 0.6295 0.6521; 0.8488 0.6331 0.9028; 0.8456 0.8703 0.1459; 0.9059 0.8802 0.3877; 0.8335 0.8920 0.6333; 0.9063 0.8887 0.8796"}}, "notes_on_the_results": {"doubts": ["In r²SCAN no saddle was found near the free path's top, so it has no value there."]}, "run_times": ["tighter r²SCAN+rVV10 relaxations of the phases in our DFT code, 14 runs (96 atoms): 107 to 153 s each on 8 vCPUs (Intel Xeon).", "one route's r²SCAN+rVV10 relaxations and elastic bands in our DFT code, with starts and steps from PET-MAD, 4 runs (96 atoms): 552 to 928 s each on 8 vCPUs (AMD EPYC).", "a search for paths with PET-MAD, and its r²SCAN+rVV10 saddles in our DFT code, 2 runs (96 atoms): 859 to 2,202 s each on 16 vCPUs (AMD EPYC, Intel Xeon).", "r²SCAN+rVV10 single points in our DFT code, with a search for lower electronic states and Bader charges (96 atoms): 889 s on 16 vCPUs (AMD EPYC).", "the phases, bands and saddle relaxed again in r²SCAN, in our DFT code, with steps from PET-MAD (96 atoms): 1,333 s on 8 vCPUs (AMD EPYC).", "tighter r²SCAN relaxations of the phases in our DFT code (96 atoms): 523 s on 8 vCPUs (Intel Xeon).", "r²SCAN single points in our DFT code, with a search for lower electronic states (96 atoms): 450 s on 16 vCPUs (Intel Xeon 6975P-C).", "the phases, bands and saddle relaxed again in PBEsol, in our DFT code, with steps from PET-MAD (96 atoms): 1,078 s on 8 vCPUs (AMD EPYC).", "tighter PBEsol relaxations of the phases in our DFT code (96 atoms): 382 s on 8 vCPUs (Intel Xeon).", "PBEsol single points in our DFT code, with a search for lower electronic states (96 atoms): 131 s on 16 vCPUs (Intel Xeon 6975P-C).", "the phases, bands and saddle relaxed again in LDA, in our DFT code, with steps from PET-MAD (96 atoms): 1,224 s on 8 vCPUs (AMD EPYC).", "tighter LDA relaxations of the phases in our DFT code (96 atoms): 336 s on 8 vCPUs (Intel Xeon).", "LDA single points in our DFT code, with a search for lower electronic states (96 atoms): 121 s on 16 vCPUs (Intel Xeon 6975P-C).", "HSE06 single points in our DFT code, with a search for lower electronic states (96 atoms): 3,696 s on 16 vCPUs (AMD EPYC).", "r²SCAN+rVV10 single points in our DFT code, with a search for lower electronic states and Berry phases (96 atoms): 1,616 s on 16 vCPUs (Intel Xeon).", "r²SCAN single points in our DFT code, with a search for lower electronic states and Berry phases (96 atoms): 1,612 s on 16 vCPUs (Intel Xeon 6975P-C).", "PBEsol single points in our DFT code, with a search for lower electronic states and Berry phases (96 atoms): 421 s on 16 vCPUs (Intel Xeon 6975P-C).", "LDA single points in our DFT code, with a search for lower electronic states and Berry phases (96 atoms): 363 s on 16 vCPUs (Intel Xeon 6975P-C).", "r²SCAN+rVV10 single points in our DFT code, with a search for lower electronic states, 3 runs (96 atoms): 122 to 369 s each on 16 vCPUs (AMD EPYC, Intel Xeon).", "HSE06 single points in our DFT code, with a search for lower electronic states (96 atoms): 80 s on one H100."]}